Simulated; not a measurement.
{"property": "core-level binding energies and their shifts (XPS)", "surface": "hydroxylated monoclinic ZrO₂(-111), with 4.5 bridging OH per nm²", "species": "C4F8 (octafluorocyclobutane), adsorbed whole. 1 of its F is bonded to 1 Zr of the surface.", "structure_from": "r²SCAN+rVV10 in our DFT code relaxed it, after a search with a learned potential. It's the lowest structure found in which the adsorbate stays whole, and its reactions, which may lead lower, weren't searched for. In that functional it lies at -0.63 eV from the clean slab and the free adsorbate.", "series": ["Core levels after adsorption of the fluorocarbons on hydroxylated monoclinic ZrO₂(-111), with 4.5 bridging OH per nm², changing the carbon frame", "Core levels after adsorption of C4F8 on hydroxylated crystalline oxides, changing the oxide", "Core levels after adsorption of C4F8 on monoclinic ZrO₂(-111), changing how the surface is ended"], "slab": "The slab was cut from the bulk crystal, with 3 trilayers, of which the lowest is held. Water was split on it, at places that were sought with the learned potential PET-MAD and ranked in r²SCAN+rVV10. Its back has the same ending, which is held too. Here its cell has 12 H, 78 O, 36 Zr, 8 F and 4 C in all, on 1.33 nm², which makes 0.75 of the added species per nm². Every OH bridges two Zr, whereas half of those on the like face of HfO₂ are terminal, so the two differ in their sites as well as their cation.", "definition": "A binding energy is the energy that takes one electron out of that atom's core shell, with the other electrons relaxed and the nuclei held, as in the main line of an X-ray photoelectron spectrum (XPS). It counts from the clean face's vacuum level, with the substrate's own lines held where they are on the clean face, as spectra are aligned in practice. A measured spectrum counts from the sample's Fermi level, and so lies several eV lower, so it's the distances between the lines here, the substrate's included, that compare with one. A shift is this line less the other, so that a positive one is a higher binding energy. Its initial-state part is the change in the depth of the shell's Kohn–Sham level without a hole, and its final-state part is the rest, which is negative where the hole is better screened. Satellites, multiplets and vibrations are left out.", "method": "Plane-wave PAW DFT in VASP 6.6.1, in r²SCAN, HSE06 and PBEsol, all on that one structure, with a cutoff of 450 eV, real-space projectors, Gaussian smearing of 0.05 eV, the Γ point, and the Coulomb kernel cut off across the vacuum. The PAW files are H, O, Zr_sv, F and C. Each energy is the difference of two self-consistent total energies, with and without the hole (ΔSCF). The hole is spherical and has no spin, and the rest of the core is frozen. The runs have no spin. The electron leaves the slab. Our own classical correction turns the thin slab, with a hole in every cell, into a thick solid with one hole. It treats the hole as a charge in a layered dielectric (after Komsa and Pasquarello, Phys. Rev. Lett. 110, 095505, 2013), whose permittivity is the slab's own answer to a field in r²SCAN. With a hole the bands' fillings are held, with few or no empty bands, so VASP's warnings of too few bands and of their order are expected. The energy is minimised until a step gains under 3 meV, or for at most 16 steps (twice, if those still gain over 30), in PBEsol from the ground state's orbitals, and then in each other functional from the last one's. That aims at the state which grows out of the ground state, though where the hole pulls an empty level down, electrons can drift into it. Charges are Bader's, from critic2, and count the hole's own. They're only a rough guide to a shift, since a hole makes its atom's basin swell, and the border between two atoms of one element moves easily. So a species' gain of Bader electrons overstates what the hole draws from the slab, most of all where its atom is bonded to the surface. A bond here is a distance within about 0.4 Å of the sum of two covalent radii.", "scale": "The calculation gives only differences, so each functional is made to match one measured line of each element, which no shift depends on: F 1s at 694.31 eV in HF gas (as given by Beach, 1985); C 1s at 290.84 eV in CH4 gas (as given by Wang and Chong, 2025); Zr 3d5/2 at 178.8 eV from the Fermi level in zirconium (as given by the X-Ray Data Booklet), with HSE06 made to match r²SCAN on ZrCl4 gas instead; O 1s at 539.9 eV in H2O gas (as given by Ozaki et al., 2016). ", "known_errors": "Our lab check was on OH, water and small molecules on oxides, half of them on TiO₂. r²SCAN missed 14 measured shifts between two lines of one element in one sample by 0.30 eV on average, or 11% of their mean size (HSE06 by 0.31 eV and PBEsol by 0.29 eV), and by 1.1 at most, and had the right sign in 14 of the 14 of 0.2 eV or more. It missed 4 distances between lines of unlike elements by 0.34 eV on average, or 0.16% (HSE06 by 0.26 eV and PBEsol by 0.53 eV), and by 0.5 at most. That met our own marks. It had no case like this one, with such a species on this sort of substrate, so these values' errors may be larger. A transition metal's own line in a compound is less sure: r²SCAN missed 6 measured shifts of Ti, Cr, Fe and Co between gases by 0.45 eV on average, or 18% (HSE06 by 0.30 eV). The scale of Zr is set in a metallic crystal, and carries over to other materials less well. On such scales r²SCAN's binding energies of gases were off from measurements by -0.1 to +0.1 eV for Sn, -1.2 to -0.3 eV for Ti, -1.1 to -0.3 eV for Cr, +0.3 to +0.4 eV for Fe and +0.2 to +0.9 eV for Co (at most 0.3%), and no other element was tested. A distance between such a line and another element's has that error too, and shifts between like compounds should be surer. On the molecules by which we chose the PAW files, r²SCAN's shifts differed on average from those of all-electron PySCF, whose whole core relaxes, by 0.03 eV for F (3%; 8 molecules; 0.01 eV in the final-state part alone), 0.05 eV for C (1%; 10 molecules; 0.03 eV in the final-state part alone), 0.05 eV for Zr (2%; 4 molecules; 0.05 eV in the final-state part alone) and 0.03 eV for O (2%; 8 molecules; 0.05 eV in the final-state part alone). In tests on a few insulators and semiconductors, a line moved by 0.03 eV on average and 0.16 at most with the holes twice as far apart, at the same coverage (21 holes, in PBEsol); by 0.03 eV on average and 0.10 at most with a thicker slab (9 holes, in PBEsol); by 0.01 eV on average and 0.08 at most with a finer k-mesh (15 holes, in PBEsol); by 0.03 eV on average and 0.13 at most with a cutoff of 600 eV and exact projectors (9 holes, in r²SCAN). Between our thin slabs of one compound, the distance of the substrate's own lines from each other varies by up to about 0.4 eV (0.7 in SrTiO₃). No shift of a surface species from a free molecule was checked against measurements, and such a one also has the error of the face's vacuum level. The lines are for this coverage, and include the field of the species in the other cells. In three PBEsol tests outside metals, a quarter of the coverage moved a line by 0.14 to 0.37 eV, or 14 to 27% of the species' change to the vacuum level. A line also depends on its structure: bonds 0.02 Å shorter moved one molecule's Hf 4f by 0.22 eV.", "substrate": {"about": "Its own lines are of a hole on one atom near the clean slab's middle, which is only 5 Å under its outermost atoms, moved by their initial-state shifts to the mean of that element's atoms there.", "binding_energy_eV": {"Zr 3d5/2": {"r²SCAN": 186.1, "HSE06": 186.12, "PBEsol": 185.78}, "O 1s": {"r²SCAN": 534.66, "HSE06": 534.63, "PBEsol": 534.83}}, "standard_deviation_of_those_atoms'_levels_in_r²SCAN_eV": {"Zr": 0.05, "O": 0.22}, "electronic_permittivity_in_the_slab's_middle_in_r²SCAN": 4.9, "change_of_the_vacuum_level_from_the_clean_face's_in_r²SCAN_eV": -0.19}, "lines": [{"line": "F 1s", "atom": "F1", "which_is": "F in C4F8, bonded to C, and to Zr of the surface", "atoms_like_it_with_itself": 1, "bond_lengths_ang": {"C": [1.35], "surface Zr": [2.64]}, "height_over_the_clean_face's_outermost_heavy_atom_ang": 1.0, "binding_energy_eV": {"r²SCAN": 693.95, "HSE06": 694.0, "PBEsol": 693.81}, "shifts": [{"from": "free C4F8's F bonded to C", "eV": {"r²SCAN": -0.78, "HSE06": -0.77, "PBEsol": -0.88}, "initial-state_part_in_r²SCAN_eV": 0.71, "final-state_part_in_r²SCAN_eV": -1.49}], "in_r²SCAN": {"bader_charge_without_and_with_the_hole_e": [-0.67, 0.04], "species'_gain_of_bader_electrons_with_the_hole": 0.07, "correction_for_the_hole's_images_already_included_eV": 2.73}}, {"line": "C 1s", "atom": "C2", "which_is": "C in C4F8, bonded to 2 F and 2 C", "atoms_like_it_with_itself": 4, "bond_lengths_ang": {"F": [1.33, 1.34], "C": [1.57, 1.57]}, "height_over_the_clean_face's_outermost_heavy_atom_ang": 3.3, "binding_energy_eV": {"r²SCAN": 296.52, "HSE06": 296.8, "PBEsol": 296.34}, "shifts": [{"from": "free C4F8's C bonded to 2 F and 2 C", "eV": {"r²SCAN": -0.57, "HSE06": -0.55, "PBEsol": -0.63}, "initial-state_part_in_r²SCAN_eV": 0.33, "final-state_part_in_r²SCAN_eV": -0.9}], "in_r²SCAN": {"bader_charge_without_and_with_the_hole_e": [1.31, 0.41], "species'_gain_of_bader_electrons_with_the_hole": 0.06, "range_of_the_like_atoms'_initial-state_shifts_from_this_one_eV": [-0.03, 0.17], "correction_for_the_hole's_images_already_included_eV": 3.02}}, {"line": "F 1s", "atom": "F3", "which_is": "F in C4F8, bonded to C", "atoms_like_it_with_itself": 7, "bond_lengths_ang": {"C": [1.34]}, "height_over_the_clean_face's_outermost_heavy_atom_ang": 3.8, "binding_energy_eV": {"r²SCAN": 694.19, "HSE06": 694.24, "PBEsol": 694.09}, "shifts": [{"from": "free C4F8's F bonded to C", "eV": {"r²SCAN": -0.54, "HSE06": -0.51, "PBEsol": -0.59}, "initial-state_part_in_r²SCAN_eV": 0.29, "final-state_part_in_r²SCAN_eV": -0.83}], "in_r²SCAN": {"bader_charge_without_and_with_the_hole_e": [-0.65, 0.08], "species'_gain_of_bader_electrons_with_the_hole": 0.06, "range_of_the_like_atoms'_initial-state_shifts_from_this_one_eV": [-0.01, 0.25], "correction_for_the_hole's_images_already_included_eV": 3.08}}, {"line": "Zr 3d5/2", "atom": "Zr4", "which_is": "surface Zr bonded to 6 O, and to F of the species", "atoms_like_it_with_itself": 1, "bond_lengths_ang": {"O": [1.98, 2.05, 2.08, 2.11, 2.22, 2.32], "species F": [2.64]}, "height_over_the_clean_face's_outermost_heavy_atom_ang": -1.6, "binding_energy_eV": {"r²SCAN": 185.88, "HSE06": 185.9, "PBEsol": 185.59}, "shifts": [{"from": "the substrate's own line", "eV": {"r²SCAN": -0.23, "HSE06": -0.23, "PBEsol": -0.2}, "initial-state_part_in_r²SCAN_eV": -0.33, "final-state_part_in_r²SCAN_eV": 0.1}], "in_r²SCAN": {"bader_charge_without_and_with_the_hole_e": [2.62, 2.68], "correction_for_the_hole's_images_already_included_eV": 2.25}}], "agreement_of_the_functionals": {"shifts_whose_sign_they_agree_on": 4, "shifts_whose_sign_they_disagree_on": 0, "their_mean_span": "0.08 eV, or 14% of the shifts' mean size"}, "clean_face's_top_atoms'_binding_energies_in_r²SCAN_eV": ["Zr bonded to 7 O, 1.2 Å deep: 186.55", "Zr bonded to 6 O, 1.7 Å deep: 185.88", "Zr bonded to 7 O, 2.0 Å deep: 186.24"], "structure": {"about": "In Å, with z along the outward normal. The atoms with lines are numbered, and the rest of the species and the slab's nearest atoms follow.", "cell_ang": [[11.97, 0.0, 0.0], [-4.981, 11.115, 0.0], [0.0, 0.0, 25.0]], "atoms": ["F1 0.00 0.00 0.00", "C2 -0.71 0.25 2.30", "F3 -1.75 0.85 2.89", "Zr4 -0.39 -0.20 -2.60", "F 0.39 0.99 2.44", "C -1.05 -0.19 0.83", "F -2.15 0.34 0.32", "C -1.16 -1.69 1.32", "F -0.42 -2.59 0.67", "F -2.43 -2.09 1.40", "C -0.57 -1.26 2.71", "F -1.28 -1.63 3.78", "F 0.71 -1.63 2.85", "O -0.46 -0.59 -4.54", "O -0.80 1.77 -2.23", "O 1.59 0.42 -2.72", "O -1.68 -1.70 -1.84", "O 0.84 -1.99 -2.15", "H -4.10 -0.30 -0.68", "O -2.55 0.28 -3.28", "H -3.17 -3.30 -0.55", "H 1.56 -3.99 -0.68", "Zr -0.69 -3.63 -2.18", "O -2.70 -4.04 -0.95", "O 1.05 -4.61 -1.21", "O -4.61 -0.92 -1.21", "H 3.19 0.42 -0.55", "O -1.97 3.36 -0.94", "Zr 2.77 -1.38 -2.66", "Zr -2.22 0.40 -5.39", "Zr -3.47 -1.69 -2.95", "O 1.71 2.80 -1.21", "Zr -2.88 2.32 -2.65"]}, "run_times": ["the ground state of a slab in VASP, in PBEsol and then r²SCAN and then HSE06, with its answer to a field (138 atoms): 3,463 s on 16 vCPUs (Intel Xeon).", "a core hole of a slab in VASP, in PBEsol and then r²SCAN and then HSE06, 4 runs (138 atoms): 2,009 to 2,422 s each on 16 vCPUs (AMD EPYC, Intel Xeon)."]}